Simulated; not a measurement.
{"formula": "ZrO2", "space_group": "P4_2/nmc", "property": "infrared spectrum", "method": {"name": "r²SCAN, from the harmonic vibrations at Γ and the Born charges", "program": "dft", "known_error": "In our tests of r²SCAN on 200 measured infrared and Raman lines of 41 crystals, half of the frequencies were within 1.6% and nine in ten within 7%, soft ones worst, but no intensity was compared with a measurement."}, "notes": ["The lines are at their harmonic, transverse frequencies. Stability away from Γ wasn't calculated. Intensities are areas, averaged over directions and for a mole of the formula as it's written. A relative one has the largest as 100, and is null where symmetry forbids the line. Brackets give the direction of the field that is absorbed. Only the main shares of the kinetic energy are given. A line with no motion named may still stretch bonds.", "The remaining notes are on the crystal's structure and ground state.", "The gap in r²SCAN is typically 20 to 30% too narrow, by our tests."], "structure": {"origin_choice": 2, "cell": {"a": 3.601, "c": 5.228}, "sites": [["Zr", "2a", 0.75, 0.25, 0.75], ["O", "4d", 0.25, 0.25, 0.0532]], "relaxed_in": "r²SCAN", "starting_structure": "a calculated one from the Materials Project"}, "values": {"infrared_active_lines": 3, "strongest_line_cm-1": 439, "its_intensity_km_per_mol": 1987, "total_intensity_km_per_mol": 3833, "highest_polar_longitudinal_frequency_cm-1": 745, "lines": [{"frequency_cm-1": 102, "symmetry": "Eu (⊥ c)", "relative_intensity": 44, "raman_active": false, "kinetic_energy": "O 86%"}, {"frequency_cm-1": 136, "symmetry": "Eg", "relative_intensity": null, "raman_active": true, "kinetic_energy": "Zr 97%"}, {"frequency_cm-1": 300, "symmetry": "A1g", "relative_intensity": null, "raman_active": true, "kinetic_energy": "O 100%"}, {"frequency_cm-1": 301, "symmetry": "B1g", "relative_intensity": null, "raman_active": true, "kinetic_energy": "Zr 90%"}, {"frequency_cm-1": 332, "symmetry": "A2u (∥ c)", "relative_intensity": 49, "raman_active": false, "kinetic_energy": "O 74%, Zr 26%", "motion": "stretches Zr–O"}, {"frequency_cm-1": 439, "symmetry": "Eu (⊥ c)", "relative_intensity": 100, "raman_active": false, "kinetic_energy": "O 88%", "motion": "stretches Zr–O"}, {"frequency_cm-1": 440, "symmetry": "Eg", "relative_intensity": null, "raman_active": true, "kinetic_energy": "O 98%"}, {"frequency_cm-1": 598, "symmetry": "B1g", "relative_intensity": null, "raman_active": true, "kinetic_energy": "O 90%"}, {"frequency_cm-1": 643, "symmetry": "Eg", "relative_intensity": null, "raman_active": true, "kinetic_energy": "O 98%", "motion": "stretches Zr–O"}, {"frequency_cm-1": 647, "symmetry": "B2u", "relative_intensity": null, "raman_active": false, "kinetic_energy": "O 100%"}]}, "measured": ["Measured on ZrO2 (fluorite, Fm-3m): zone-centre LO phonon 680 cm⁻¹."], "ground_state": {"method": "r²SCAN", "program": "dft", "energy_above_hull_meV_per_atom": 27, "magnetic_order": "none"}, "notes_on_the_results": {"notes": ["By symmetry, the optical modes are A1g + 2B1g + 3Eg, seen in Raman spectra alone; A2u + 2Eu, seen in infrared spectra alone; and B2u, seen in neither.", "The Born charges, as means over directions and each element's atoms, are 5.44 for Zr and −2.72 for O.", "The remaining notes are on the crystal's structure and ground state.", "The crystal lies 27 meV per atom above another structure of this formula, a measured one (COD 2300296) in space group P2_1/c."]}, "run_times": {"this_property": ["r²SCAN DFPT Γ-point phonons, permittivity and Born charges with their ground state (6 atoms, 150 k-points, 600-point k-mesh for the field's response in a reduced basis): 2.9 min on 4 vCPUs (AMD EPYC)."]}}